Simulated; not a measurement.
{"formula": "Sr3SeS2", "space_group": "P-3m1", "property": "phonon spectrum", "method": {"name": "harmonic phonons by finite displacements in r²SCAN+rVV10", "program": "The DFT code for the forces and phonopy 4.13 for the interpolation, with our own scripts for the force constants and sums", "known_error": "In our tests of r²SCAN on insulators without moments, the highest optical frequency at Γ, without any longitudinal shift, was typically 1.3% from the measured one (91 crystals) and the entropy at 298 K 1.2% (62), with nine in ten within about 6 and 4%, but one soft polar mode was 30% too low."}, "notes": ["The force constants are from frozen waves at 8 distinct wavevectors, on a superlattice that is at least 17 Å across.", "The LO–TO splitting is from Born charges and ε∞ found by perturbation theory with r²SCAN.", "The optical frequencies at Γ are without the shift of the longitudinal modes.", "The sums over the modes are given whether or not the crystal survives to each temperature, and leave out anharmonicity and thermal expansion.", "An instability between the calculated wavevectors could be missed, as could a weak one to a uniform strain.", "The Debye temperature is that of a Debye spectrum with the same mean frequency, and can lie far from the usual one, which rests on the sound waves.", "The dispersion's lines are in the reciprocal axes of the conventional cell, and run from Γ up to the wave that doubles the primitive cell. A point with * is interpolated, which is least sure for the lowest branches, and can make a real mode imaginary. At ζ = 0 the longitudinal modes have their shift for that direction.", "The remaining notes are on the crystal's structure and ground state.", "The gap in r²SCAN+rVV10 is typically 20 to 30% too narrow, by our tests."], "structure": {"cell": {"a": 4.306, "c": 10.556}, "sites": [["Sr", "1a", 0, 0, 0], ["Sr", "2d", "1/3", "2/3", 0.3259], ["Se", "1b", 0, 0, 0.5], ["S", "2d", "1/3", "2/3", 0.837]], "relaxed_in": "r²SCAN+rVV10", "starting_structure": "a calculated one from the Open Quantum Materials Database"}, "values": {"has_imaginary_modes": false, "highest_frequency_cm-1": 280, "optical_frequencies_at_gamma_cm-1": [87, 87, 92, 92, 128, 138, 138, 144, 169, 187, 187, 189, 189, 226, 262], "highest_longitudinal_frequency_at_gamma_cm-1": 280, "frequencies_at_zone_boundary_cm-1": {"A": [48, 48, 53, 53, 68, 77, 106, 106, 137, 137, 178, 187, 187, 188, 188, 191, 262, 279], "M": [78, 79, 98, 103, 105, 113, 122, 139, 141, 156, 159, 169, 190, 194, 195, 203, 223, 242], "L": [79, 93, 94, 105, 106, 107, 117, 135, 141, 152, 160, 178, 190, 194, 195, 203, 223, 239]}, "dispersion_cm-1": {"(ζ, 0, 0)": {"ζ = 0": [0, 0, 0, 87, 87, 92, 92, 128, 138, 143, 144, 169, 187, 189, 189, 226, 262, 270], "ζ = 1/8*": [33, 35, 54, 83, 84, 95, 98, 132, 139, 144, 149, 167, 187, 190, 193, 222, 250, 269], "ζ = 1/4": [59, 67, 82, 88, 92, 103, 105, 138, 139, 147, 154, 164, 189, 193, 196, 218, 228, 261], "ζ = 3/8*": [75, 82, 87, 96, 101, 108, 129, 138, 140, 147, 160, 166, 190, 194, 194, 210, 221, 249], "ζ = 1/2": [78, 79, 98, 103, 105, 113, 122, 139, 141, 156, 159, 169, 190, 194, 195, 203, 223, 242]}, "(ζ, ζ, 0)": {"ζ = 0": [0, 0, 0, 87, 87, 92, 92, 128, 138, 143, 144, 169, 187, 189, 189, 226, 262, 270], "ζ = 1/6*": [63, 81, 85, 89, 101, 104, 114, 132, 143, 147, 158, 159, 191, 196, 196, 219, 221, 255], "ζ = 1/4": [87, 94, 95, 105, 110, 116, 122, 138, 146, 147, 154, 160, 193, 200, 203, 206, 220, 237], "ζ = 1/3*": [97, 102, 102, 109, 109, 113, 141, 141, 143, 145, 154, 154, 195, 195, 205, 217, 217, 226], "ζ = 1/2": [78, 79, 98, 103, 105, 113, 122, 139, 141, 156, 159, 169, 190, 194, 195, 203, 223, 242]}, "(0, 0, ζ)": {"ζ = 0": [0, 0, 0, 87, 87, 92, 92, 131, 138, 138, 143, 187, 187, 189, 189, 203, 262, 280], "ζ = 1/8*": [13, 13, 18, 81, 81, 97, 97, 121, 138, 138, 152, 187, 187, 189, 189, 202, 262, 280], "ζ = 1/4*": [26, 26, 36, 72, 72, 102, 102, 106, 138, 138, 163, 187, 187, 189, 189, 199, 262, 279], "ζ = 3/8*": [38, 38, 54, 61, 61, 90, 105, 105, 137, 137, 173, 187, 187, 189, 189, 194, 262, 279], "ζ = 1/2": [48, 48, 53, 53, 68, 77, 106, 106, 137, 137, 178, 187, 187, 188, 188, 191, 262, 279]}}, "density_of_states": {"bin_width_cm-1": 20, "percent_of_modes": [0, 1, 2, 6, 12, 15, 10, 15, 6, 15, 8, 6, 4, 1]}, "mean_frequency_cm-1": 148, "mean_frequency_by_element_cm-1": {"Sr": 121, "Se": 128, "S": 199}, "debye_temperature_of_the_mean_frequency_K": 285, "widest_gap_cm-1": 0, "zero_point_energy_meV_per_atom": 27.6, "vibrational_free_energy_meV_per_atom": {"50 K": 27, "100 K": 23, "200 K": 2, "298 K": -30, "600 K": -171, "1000 K": -418}, "vibrational_entropy_J_per_K_mol_atoms": {"50 K": 3.6, "100 K": 12.4, "200 K": 26.4, "298 K": 35.7, "600 K": 52.7, "1000 K": 65.3}, "isochoric_heat_capacity_J_per_K_mol_atoms": {"50 K": 8.1, "100 K": 17.2, "200 K": 22.5, "298 K": 23.8, "600 K": 24.6, "1000 K": 24.8}, "isochoric_specific_heat_at_298_K_J_per_g_K": 0.352, "mean_on_site_force_constant_N_per_m": {"Sr": 84, "Se": 83, "S": 78}, "rms_displacement_along_one_axis_at_298_K_Å": {"Sr": 0.092, "Se": 0.092, "S": 0.094}, "rms_displacement_along_one_axis_at_0_K_Å": {"Sr": 0.042, "Se": 0.043, "S": 0.054}, "rms_displacement_by_axis_at_298_K_Å": {"Sr": {"c": 0.092, "perpendicular to c": 0.092}, "Se": {"c": 0.092, "perpendicular to c": 0.093}, "S": {"c": 0.094, "perpendicular to c": 0.093}}}, "ground_state": {"method": "r²SCAN+rVV10", "program": "dft", "energy_above_hull_meV_per_atom": 5, "magnetic_order": "none"}, "notes_on_the_results": {"notes": ["The zone's boundary is listed only where a wave doubles the cell. The softest mode there has 61% of its kinetic energy on Sr and 34% on Se, and moves the atoms mostly perpendicular to c. Se moves furthest.", "The spectrum has no gap wider than 6 cm⁻¹."]}, "run_times": {"this_property": ["r²SCAN+rVV10 single point, 9 runs (6 atoms, 192 k-points): 9 to 27 s each on 4 vCPUs (AMD EPYC), summing to 3.4 min.", "r²SCAN+rVV10 single point, 41 runs: from 11 s (12 atoms, 96 k-points) to 33 s (24 atoms, 48 k-points) on 16 vCPUs (AMD EPYC), summing to 14 min.", "r²SCAN DFPT permittivity and Born charges with their ground state (6 atoms, 81 k-points, further k-points of its own for the field's response): 21 s on 4 vCPUs (AMD EPYC).", "phonopy, phonon spectrum and thermal properties from given force constants (6 atoms): 2 s on 4 vCPUs (AMD EPYC).", "phonopy, phonon density of states from given force constants (6 atoms): 2 s on 4 vCPUs (AMD EPYC).", "phonopy, phonon dispersion from given force constants (6 atoms): 1 s on 4 vCPUs (AMD EPYC).", "Together these used 4.0 vCPU-hours."]}}